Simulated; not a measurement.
{"formula": "C13H14O4", "space_group": "P-1", "property": "spin–orbit splittings at the band edges", "method": {"name": "r²SCAN with spin–orbit coupling", "program": "dft", "known_error": "In our tests on 11 semiconductors with no atom heavier than tellurium, r²SCAN's split-off energies were typically 5% under the measured ones (in Carrier and Wei, arXiv:cond-mat/0403409), while its gaps are usually too narrow, and its spin splittings have had only one test against measurement (Sakano et al., arXiv:1205.3005)."}, "notes": ["The bands, and so the gap, were made self-consistent with spin–orbit coupling, with no atom moved.", "The crystal has an inversion, which with time reversal keeps every level twofold, so no band's spins are split.", "Coordinates of k are in the reciprocal axes of the conventional cell.", "The remaining notes are on the crystal's structure and ground state.", "In a crystal of molecules, the gap in r²SCAN+rVV10 was typically 35 to 45% narrower than by G₀W₀ in our tests."], "structure": {"cell": {"a": 7.075, "b": 7.94, "c": 10.933, "alpha": 87.85, "beta": 79.92, "gamma": 74.83}, "sites": [["C", "2i", 0.0038, 0.3317, 0.1515], ["C", "2i", 0.0262, 0.1767, 0.8396], ["C", "2i", 0.0574, 0.9507, 0.6719], ["C", "2i", 0.1005, 0.6476, 0.5867], ["C", "2i", 0.1547, 0.0167, 0.7669], ["C", "2i", 0.159, 0.3637, 0.1089], ["C", "2i", 0.183, 0.711, 0.7959], ["C", "2i", 0.1845, 0.7634, 0.6555], ["C", "2i", 0.3504, 0.568, 0.818], ["C", "2i", 0.3555, 0.0436, 0.7057], ["C", "2i", 0.3949, 0.7615, 0.5865], ["C", "2i", 0.4853, 0.4458, 0.8348], ["C", "2i", 0.4954, 0.871, 0.6534], ["H", "2i", 0.0104, 0.2874, 0.776], ["H", "2i", 0.0648, 0.0245, 0.586], ["H", "2i", 0.1024, 0.2057, 0.912], ["H", "2i", 0.0973, 0.0445, 0.29], ["H", "2i", 0.1205, 0.4105, 0.5463], ["H", "2i", 0.1695, 0.8682, 0.0211], ["H", "2i", 0.2948, 0.3938, 0.0688], ["H", "2i", 0.3295, 0.1407, 0.6327], ["H", "2i", 0.378, 0.8121, 0.4933], ["H", "2i", 0.3764, 0.106, 0.4099], ["H", "2i", 0.4217, 0.0978, 0.7731], ["H", "2i", 0.3925, 0.661, 0.1477], ["H", "2i", 0.4449, 0.2053, 0.2703], ["H", "2i", 0.4866, 0.6273, 0.5753], ["O", "2i", 0.0306, 0.2922, 0.4756], ["O", "2i", 0.1657, 0.8409, 0.1089], ["O", "2i", 0.1903, 0.8704, 0.8537], ["O", "2i", 0.1837, 0.4809, 0.5951]], "relaxed_in": "r²SCAN+rVV10", "starting_structure": "a measured one from the Crystallography Open Database"}, "values": {"r²SCAN_gap_without_the_coupling_eV": 4.69, "r²SCAN_gap_with_the_coupling_eV": 4.69, "valence_top_at": "zone-boundary point k = (0.5, 0.5, 0)", "conduction_bottom_at": "near k = (0.08, 0.37, 0.04)", "valence_spin_splitting_meV": 0, "valence_spin_splitting_coefficient_α_eV_Å": 0, "conduction_spin_splitting_meV": 0, "conduction_spin_splitting_coefficient_α_eV_Å": 0}, "ground_state": {"method": "r²SCAN+rVV10", "program": "dft", "energy_above_hull_meV_per_atom": 315, "magnetic_order": "none"}, "notes_on_the_results": {"notes": ["Without the coupling, neither edge is a threefold level that lies clear of the other bands, so no split-off energy is given."]}, "run_times": {"this_property": ["r²SCAN single point, 2 runs (62 atoms): 10 s (18 k-points) and 10 s (72 k-points) on 16 vCPUs.", "r²SCAN single point with band energies, 2 runs (62 atoms, 18 k-points): 23 s (bands at 47 k-points) and 25 s (bands at 53 k-points) on 16 vCPUs (Intel Xeon).", "r²SCAN+SOC single point with band energies (62 atoms, 18 k-points, with a search for the band edges over many further k-points): 15 s on 16 vCPUs (AMD EPYC).", "Together these used 22 vCPU-minutes."]}}